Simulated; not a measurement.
{"formula": "Cs2AmO2Cl4", "space_group": "C2/m", "property": "magnetic ground state among collinear orders", "method": {"name": "r²SCAN+rVV10", "program": "dft", "known_error": "On compounds of Ce, Yb and the actinides in our tests, it told rightly whether a magnet has a net moment or is an antiferromagnet in 29 of 41, and gave moments to 30 of 43 that have no magnetic order."}, "notes": ["The moments are spins alone, and a site's is that within a sphere whose radius is about 0.4 of its atom's shortest bond.", "The values with spin–orbit coupling rest on a further run, with no atom moved and the spins started along c. All the others leave it out.", "Nearly all the compounds of Am from which the hull is built are copies of like elements' compounds, so a missing competing phase is likelier than usual.", "A partly filled 5f shell has several states in r²SCAN, and a calculation can end in one that is up to 0.1 eV per atom above the lowest, with another gap and another ranking of the magnetic orders. In our tests against measurement, r²SCAN bound trivalent americium too weakly, by about 0.8 eV for each Am atom, and tetravalent by 0.4. So it can make americium divalent where it really isn't.", "The moments on americium are the spins alone, without the orbital moment, which opposes the spin and is usually as large or larger. The real moments on americium, and their order, may be quite different, or they may vanish.", "r²SCAN puts the filled 5f levels of americium too high and the empty ones too low, so the real gap may be much wider than r²SCAN's, as it was by 1.5 to 2 eV in our tests of three dioxides."], "caution": "Some of these results are doubtful; see the notes after them.", "structure": {"cell": {"a": 11.661, "b": 7.749, "c": 5.702, "beta": 98.42}, "sites": [["Cs", "4i", 0.3385, 0, 0.6877], ["Am", "2a", 0, 0, 0], ["O", "4i", 0.1151, 0, 0.2293], ["Cl", "8j", 0.1016, 0.2538, 0.7923]], "relaxed_in": "r²SCAN+rVV10", "starting_structure": "a guess, made by putting other elements into another crystal's structure, with its cell estimated from like compounds, by learned potentials and a fit to DFT's volumes"}, "values": {"magnetic_order": "ferromagnetic", "kind_of_order_is_decided_in_this_method": false, "net_moment_μB_per_formula_unit": 3.0, "magnetisation_T": 0.14, "site_moments_μB": {"Am": 2.58, "O": -0.17}, "with_spin_orbit": {"sizes_of_spin_moments_μB": {"Am": 2.39, "O": 0.15}, "net_spin_moment_μB_per_formula_unit": 2.85}, "without_it_on_the_same_k_points": {"sizes_of_spin_moments_μB": {"Am": 2.58, "O": 0.17}, "net_spin_moment_μB_per_formula_unit": 3.0}, "list_of_orders": [{"order": "spins opposed in all of the Am–Am pairs at 5.70 Å and half at 7.00 Å", "energy_meV_per_magnetic_atom": -0.2}, {"order": "spins opposed in none of the Am–Am pairs at 5.70 Å and half at 7.00 Å", "energy_meV_per_magnetic_atom": -0.1}, {"order": "spins opposed in none of the Am–Am pairs at 5.70 Å and all at 7.00 Å", "energy_meV_per_magnetic_atom": 0.0}, {"order": "spins opposed in all of the Am–Am pairs at 5.70 Å and all at 7.00 Å", "energy_meV_per_magnetic_atom": 0.0}, {"order": "parallel spins", "energy_meV_per_magnetic_atom": 0}]}, "ground_state": {"method": "r²SCAN+rVV10", "program": "dft", "energy_above_hull_meV_per_atom": 1}, "notes_on_the_results": {"notes": ["By their coarse meshes of k-points, the list's energies can be several meV off.", "The lowest orders that were compared lie within 1 meV per magnetic atom of each other, so in this method the crystal would order only below about 10 K, if at all, unless other pairs of spins couple more strongly.", "The magnetic order is undecided, since the lowest states are too close to rank with confidence. One of them has opposed spins and no net moment, and the values are for another.", "No state is clearly lower than this one, of those found from seven collinear starts. The list's distances and energies, per Am, are from rougher runs with fewer k-points, on the structure relaxed from parallel spins. With the full k-points, and relaxed only where that promised a gain, the best other state lies 0.1 meV per Am lower. That is so slight that parallel spins are shown by convention. The gap depends on the order: in r²SCAN+rVV10 and on the same k-points, another state, with opposed spins and no net moment, has a gap that is 0.12 eV wider. The list leaves out further states, from 0.0 up."]}}